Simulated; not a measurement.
{"formula": "RhPTe", "space_group": "Pca2_1", "property": "band gap", "method": {"name": "HSE06, without phonons or spin–orbit coupling, but for the values that name the coupling", "program": "dft", "known_error": "In our tests on 13 compounds of Ru, Rh or Os without moments, to which it gave under 2.3 eV, HSE06's gap was always wider than the measured one, by 0.35 eV on average."}, "notes": ["HSE06's band edges were sought on its k-mesh, at points where the ground state's bands lie at or near their edges, and where its own levels pointed to a narrower gap. So a place that symmetry doesn't fix is usually taken from those bands, and is only rough.", "The change that spin–orbit coupling makes to the gap is from HSE06 made self-consistent with it.", "Coordinates of k are in the reciprocal axes of the conventional cell."], "values": {"band_gap_eV": 1.07, "gap_type": "indirect", "valence_top_at": "near k = (0.39, 0.37, 0)", "conduction_bottom_at": "near k = (0, 0.13, 0)", "least_direct_gap_eV": 1.67, "least_direct_gap_at": "near k = (0.29, 0.4, 0)", "band_gap_with_spin_orbit_eV": 1.01, "least_direct_gap_with_spin_orbit_eV": 1.55}, "structure": {"cell": {"a": 6.064, "b": 6.105, "c": 6.059}, "sites": [["Rh", "4a", 0.0196, 0.2226, 0], ["P", "4a", 0.1216, 0.1184, 0.3709], ["Te", "4a", 0.1162, 0.6417, 0.1094]], "relaxed_in": "r²SCAN", "starting_structure": "a calculated one from the Alexandria database"}, "ground_state": {"method": "r²SCAN", "program": "dft", "energy_above_hull_meV_per_atom": 23, "band_gap_eV": 0.7, "band_gap_with_spin_orbit_eV": 0.65, "magnetic_order": "none"}, "notes_on_the_results": {"notes": ["The remaining notes are on the crystal's structure and ground state.", "The crystal lies 23 meV per atom above another structure of this formula, one from Alexandria in space group Pbca."]}, "run_times": {"this_property": ["HSE06 single point with band energies, 2 runs (12 atoms): 16 s (3×3×3 k-mesh, bands at 3 k-points) and 58 s (5×5×5 k-mesh, bands at 13 k-points) on 16 vCPUs (AMD EPYC).", "HSE06 single point (12 atoms, 5×5×5 k-mesh): 30 s on 16 vCPUs (AMD EPYC).", "HSE06+SOC single point with band energies (12 atoms, 3×3×3 k-mesh, bands at 3 k-points): 2.8 min on 16 vCPUs (AMD EPYC).", "Together these used 73 vCPU-minutes."]}}